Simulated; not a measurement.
{"formula": "Cd4TeSe3", "space_group": "P-43m", "property": "core-level binding energy in X-ray photoemission", "of": {"line": "Se 3d5/2"}, "method": {"name": "HSE06 without the valence electrons' spin–orbit coupling, with a core electron taken out of one atom in a supercell of 32 atoms, and the valence electrons relaxed (ΔSCF)", "program": "dft", "known_error": "In our tests without moments, this calculation in HSE06 put 15 measured lines of elements past Ti too low by 0.4 to 2.8 eV, so only differences between one element's crystals should be set against measurements."}, "notes": ["The hole leaves the supercell charged. The DFT code adds 0.31 eV for its periodic images, with the electrons' permittivity of 6.9 that it gives in r²SCAN.", "Counted from the valence band's top, an energy tells as much of that top as of the atom's charge, and a spectrum that is counted from the Fermi level would lie higher.", "If the valence band's top is mainly of the p states of Te, spin–orbit coupling would raise it, and the energy with it, by tenths of an eV.", "The energies are the calculation's own, with no measured line to set their scale. In the supercell, the DFT code's search for a lower state of the electrons was off. Satellites, vibrations and surfaces are left out.", "The remaining notes are on the crystal's structure and ground state.", "Without spin–orbit coupling, a narrow gap in r²SCAN+rVV10 of a compound of Sb, Te, Hg or Tl can be too wide as well as too narrow.", "With spin–orbit coupling a gap in r²SCAN+rVV10 is usually too narrow, so it needn't be nearer the real one than the gap without."], "structure": {"cell": {"a": 6.206}, "sites": [["Cd", "4e", 0.2589, 0.2589, 0.2589], ["Te", "1a", 0, 0, 0], ["Se", "3c", 0, 0.5, 0.5]], "relaxed_in": "r²SCAN+rVV10", "starting_structure": "an ordered model of a disordered alloy, made by putting other elements into a structure from the Materials Project or the Crystallography Open Database and relaxing it with the learned potential PET-OMat"}, "values": {"binding_energy_from_the_valence_band_top_eV": 52.39, "counted_from": "the valence band's top"}, "ground_state": {"method": "r²SCAN+rVV10", "program": "dft", "energy_above_hull_meV_per_atom": 11, "magnetic_order": "none"}, "notes_on_the_results": {"notes": ["The same calculation in plain r²SCAN gives 53.64 eV. Part of that difference is the core's own, and alike in all of the element's crystals."]}, "run_times": {"this_property": ["HSE06 single point (8 atoms, 32 k-points): 14 s on 16 vCPUs (AMD EPYC).", "r²SCAN DFPT permittivity and Born charges with their ground state (8 atoms, 128 k-points, 432-point k-mesh for the density and further k-points of its own for the field's response): 28 s on 16 vCPUs (AMD EPYC).", "pydefect, image-charge correction: 2 s on 4 vCPUs (Intel Xeon).", "HSE06 ΔSCF core-level binding energy from a ground state and a spin-polarised core-hole run (32 atoms, 2×2×2 k-mesh): 8.8 min on 32 vCPUs (AMD EPYC).", "r²SCAN+rVV10 single point (8 atoms, 32 k-points): 6 s on 4 vCPUs (AMD EPYC).", "r²SCAN single point (8 atoms, 32 k-points): 8 s on 4 vCPUs (AMD EPYC).", "r²SCAN ΔSCF core-level binding energy from a ground state and a spin-polarised core-hole run (32 atoms, 2×2×2 k-mesh): 48 s on 16 vCPUs (AMD EPYC).", "Together these used 5.1 vCPU-hours."]}}